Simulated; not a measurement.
{"formula": "Li3HoEr2Te6", "space_group": "C2/m", "property": "refractive index and optical absorption", "method": {"name": "r²SCAN+rVV10 by independent particles, moved to HSE06's gap, without excitons, local fields, phonons or spin–orbit coupling", "program": "our DFT code", "known_error": "We have no test with 4f electrons held in the core, and in our tests on 54 other crystals with direct gaps over 1.2 eV, it missed the refractive index measured below the gap by 3% on average."}, "notes": ["If p, d or f levels of Te form a band edge, spin–orbit coupling mixes them, which can brighten a weak or forbidden transition, though not one that parity forbids. The 4f electrons of Ho and Er are held in the core, so every transition from or to them is missing, and the real crystal can absorb light below these onsets.", "The onsets share the error of HSE06's gap. In our tests on six semiconductors with 4f electrons in the core, HSE06's gap was narrower than the measured one, mostly an edge of absorption, by 0.35 eV on average and by up to 0.6.", "Coordinates of k are in the reciprocal axes of the conventional cell.", "The remaining notes are on the crystal's structure and ground state.", "Ho and Er are calculated as trivalent, with their 4f electrons held in the core, so those moments and levels are left out. Their PAW files are pslibrary's, regenerated with an added f projector that was set by agreement with VASP.", "The gap in r²SCAN+rVV10 is typically 20 to 30% too narrow, by our tests.", "With spin–orbit coupling a gap in r²SCAN+rVV10 is usually too narrow, so it needn't be nearer the real one than the gap without.", "The ground state's values with spin–orbit coupling are our DFT code's without it, plus the changes that VASP finds in r²SCAN, since our DFT code can't add it with our PAW files that hold 4f electrons in the core."], "caution": "Some of these results are doubtful; see the notes after them.", "values": {"refractive_index_at_long_wavelengths": 2.76, "electronic_permittivity": 7.61, "refractive_index_at_589_nm": 3.12, "refractive_index_at_589_nm_by_polarisation": {"perpendicular to the ab plane": 2.94, "along a": 3.2, "along b": 3.2}, "birefringence_at_long_wavelengths": 0.136, "birefringence_at_589_nm": 0.261, "abbe_number": null, "onset_of_direct_absorption_at_1_per_μm_eV": 2.88, "onset_above_band_gap_eV": 1.3, "onset_of_direct_absorption_at_10_per_μm_eV": 2.97, "direct_absorption_at_589_nm_per_μm": 0, "efficiency_of_an_ideal_solar_cell_0.5_μm_thick_by_direct_absorption_percent": 2.9}, "structure": {"cell": {"a": 7.427, "b": 12.864, "c": 7.424, "beta": 109.44}, "sites": [["Li", "2a", 0, 0, 0], ["Li", "4g", 0, 0.3333, 0], ["Ho", "2d", 0, 0.5, 0.5], ["Er", "4h", 0, 0.1667, 0.5], ["Te", "4i", 0.2499, 0, 0.7532], ["Te", "8j", 0.2486, 0.1671, 0.2469]], "relaxed_in": "r²SCAN+rVV10", "starting_structure": "a calculated one from the Alexandria database"}, "ground_state": {"method": "r²SCAN+rVV10", "program": "our DFT code", "energy_above_hull_meV_per_atom": 0, "magnetic_order_without_4f_moments": "none"}, "notes_on_the_results": {"notes": ["Every transition is moved up by 0.35 eV, which makes the least direct gap 2.27 eV, as in HSE06. The band gap in HSE06 is 1.58 eV, and without phonons nothing is absorbed between the two.", "The transition across r²SCAN+rVV10's least direct gap, at a point near k = (0, 0.74, 0), is forbidden or nearly so: its Kane energy 2|p|²/m is under 0.01 eV. The first transition at that point whose mean Kane energy is 1 eV or more lies 0.84 eV higher.", "Direct absorption that is under 1 per μm, but can still matter in a thick piece, begins at the least direct gap of 2.27 eV.", "The polarisations' onsets lie close together: their spread, from where one reaches 1 per μm to where all do, is 0.03 eV.", "Up to 9 eV, the mean ε₂, smoothed by 0.1 eV, has peaks of 18 at 3.2 eV and 13 at 5.8 eV.", "The mean index rises by 0.4357 from 656 to 486 nm, for an Abbe number of 4.9, which doesn't count, since the crystal absorbs at or near those wavelengths.", "Sunlight (AM1.5G) offers 26.1 mA/cm² above the band gap of 1.58 eV, of which a film 500 nm thick on a mirror, with no reflection at its front, absorbs 2.6 by direct transitions. With only the radiative loss of a perfect absorber with that gap, a film's efficiency would be 2.9%. With so indirect a gap a real film also absorbs with a phonon's help, as silicon does, and could be far more efficient.", "Spin–orbit coupling, which is left out, narrows the least direct gap by an estimated 0.12 eV, and may move the onsets by as much. A solar cell's efficiency could be far from this one.", "The remaining notes are on the crystal's structure and ground state.", "The ground state's band edges weren't searched for again with spin–orbit coupling, so its gap with that may be too wide."]}, "run_times": {"this_property": ["Our DFT code, HSE06 single point with band energies (12 atoms, 60 k-points, bands at 3 k-points): 4.6 min on 16 vCPUs (Intel Xeon).", "Our DFT code, r²SCAN+rVV10 single point with independent-particle optics (12 atoms, 60 k-points, 30-point k-mesh for the optics, 144 bands, k·p interpolation between the k-points): 3.9 min on 4 vCPUs (Intel Xeon).", "Our DFT code, r²SCAN+rVV10 single point with independent-particle optics (12 atoms, 60 k-points, 1 k-point for the optics, 38 empty bands): 72 s on 4 vCPUs (Intel Xeon).", "Together these used 94 vCPU-minutes."]}}